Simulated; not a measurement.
{"formula": "LiGa3I4", "space_group": "I4/mmm", "property": "band gap", "method": {"name": "HSE06, without phonons or spin–orbit coupling, but for the values that name the coupling", "program": "dft", "known_error": "In our tests on 31 oxides and halides of Zn, Cd, Ga, In, Ge, Sn or Sb, HSE06's gap was nearly always narrower than the measured one, by 0.55 eV on average."}, "notes": ["The change that spin–orbit coupling makes to the gap is from HSE06 made self-consistent with it.", "Coordinates of k are in the reciprocal axes of the conventional cell."], "structure": {"cell": {"a": 6.417, "c": 12.709}, "sites": [["Li", "2a", 0, 0, 0], ["Ga", "2b", 0, 0, 0.5], ["Ga", "4d", 0, 0.5, 0.25], ["I", "4c", 0, 0.5, 0], ["I", "4e", 0, 0, 0.2341]], "relaxed_in": "r²SCAN+rVV10", "starting_structure": "a calculated one from the Alexandria database"}, "values": {"band_gap_eV": 1.65, "gap_type": "direct", "valence_top_at": "zone-boundary point k = (0.5, 0.5, 0)", "conduction_bottom_at": "zone-boundary point k = (0.5, 0.5, 0)", "least_direct_gap_eV": 1.65, "band_gap_with_spin_orbit_eV": 1.61, "least_direct_gap_with_spin_orbit_eV": 1.61}, "ground_state": {"method": "r²SCAN+rVV10", "program": "dft", "energy_above_hull_meV_per_atom": 117, "band_gap_eV": 1.35, "band_gap_with_spin_orbit_eV": 1.31, "magnetic_order": "none"}, "run_times": {"this_property": ["HSE06 single point with band energies (8 atoms, 75 k-points, bands at 2 k-points): 30 s on 16 vCPUs (Intel Xeon).", "HSE06 single point (8 atoms, 16 k-points): 8 s on 16 vCPUs (Intel Xeon).", "HSE06+SOC single point (8 atoms, 16 k-points): 43 s on 16 vCPUs (Intel Xeon).", "Together these used 22 vCPU-minutes."]}}